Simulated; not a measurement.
{"formula": "Ca2LaBi5", "space_group": "I4/mmm", "property": "relaxed structure and formation energy", "method": {"name": "r²SCAN+rVV10", "program": "our DFT code"}, "notes": ["A learned potential took the relaxation's first steps, and DFT finished it. No distortion of lower symmetry was looked for, except any that an order of spins or orbitals brings, so the crystal may be unstable against one.", "The values with spin–orbit coupling rest on a further run, with no atom moved. All the others leave it out. In our tests on six compounds, our DFT code and VASP differed by 0.01 eV per atom on average in the coupling's effect on the formation energy.", "The hull is built from a list of measured and predicted phases of these elements, in the same method. Most of those were relaxed by a learned potential and then loosely by DFT, which in a few left the potential's cell as it was.", "Without spin–orbit coupling, which lowers free atoms of Tl, Pb, Bi and Po, the cohesive energy is too high.", "The states at the Fermi level are averaged over about 0.1 eV.", "A label such as Bi1 counts that element's sites, in the structure's order.", "The formation energy is relative to fcc Ca, double hcp La and rhombohedral Bi.", "Our list of phases has no other structure of this formula, so none was compared."], "values": {"formation_energy_eV_per_atom": -0.731, "energy_above_hull_meV_per_atom": 77, "cohesive_energy_eV_per_atom": 3.4, "band_gap_eV": 0.0, "states_at_fermi_level_per_eV_per_atom": 0.5, "unenhanced_sommerfeld_coefficient_mJ_per_K2_per_mol_of_atoms": 1.17, "density_g_per_cm3": 8.53, "volume_Å3_per_atom": 30.76, "magnetic_order": "none", "formation_energy_with_spin_orbit_eV_per_atom": -0.719, "band_gap_with_spin_orbit_eV": 0.0, "states_at_fermi_level_with_spin_orbit_per_eV_per_atom": 0.51, "dimensions_of_bonding": 3, "is_polar": false, "nearest_neighbours_Å": {"Bi–Bi": 3.44, "Ca–Bi": 3.44, "La–Bi": 3.44}, "neighbours": {"Ca": "8 Bi at 3.44 Å and 2 Ca at 3.54 Å", "La": "10 Bi (8 at 3.44 and 2 at 3.54 Å)", "Bi1": "8 Bi at 3.44 Å and 2 La at 3.54 Å", "Bi2": "2 La at 3.44 Å, 4 Bi (2 at 3.44 and 2 at 3.54 Å) and 4 Ca at 3.44 Å"}, "lowest_mixture_of_other_formulas": [{"formula": "CaBi2", "space_group": "Cmcm", "share_of_atoms": 0.406, "formation_energy_eV_per_atom": -0.641, "structure_is_from": "the Materials Project"}, {"formula": "LaBi2", "space_group": "C2/m", "share_of_atoms": 0.375, "formation_energy_eV_per_atom": -0.887, "structure_is_from": "our own calculations"}, {"formula": "Ca11Bi10", "space_group": "I4/mmm", "share_of_atoms": 0.219, "formation_energy_eV_per_atom": -0.98, "structure_is_from": "the Materials Project"}], "energy_above_that_mixture_meV_per_atom": 77}, "structure": {"cell": {"a": 8.342, "c": 7.073}, "sites": [["Ca", "4c", 0, 0.5, 0], ["La", "2a", 0, 0, 0], ["Bi", "2b", 0, 0, 0.5], ["Bi", "8f", 0.25, 0.25, 0.25]], "relaxed_in": "r²SCAN+rVV10", "before_relaxation": {"source": "a calculated one from the Alexandria database", "space_group": "I4/mmm", "cell": {"a": 8.404, "c": 7.189}, "sites": [["Ca", "4c", 0, 0.5, 0], ["La", "2a", 0, 0, 0], ["Bi", "2b", 0, 0, 0.5], ["Bi", "8f", 0.25, 0.25, 0.25]]}}, "notes_on_the_results": {"notes": ["No moments survive from a start with parallel spins."], "on_the_method": {"known_error": "On compounds with a large volume per atom in our tests, it missed measured formation enthalpies by 0.06 eV per atom and volumes by 1.7% on average. Its competing phases and elements may have used any of our builds. Put on one zero, their energies agreed within 0.13 meV per atom in nine of ten, but about one magnetic run in fifty ended in another state."}}, "run_times": {"relaxation_and_ground_state": ["The learned potential PET-MAD, first guess at the structure, which DFT may not use (8 atoms): 13 s on 4 vCPUs (AMD EPYC).", "Our DFT code, r²SCAN+rVV10 single point, 4 runs (8 atoms): from 11 s (5×5×5 k-mesh, light settings) to 18 s (5×5×5 k-mesh, spin-polarised, light settings) on 4 vCPUs, summing to 56 s.", "Our DFT code, r²SCAN+rVV10 relaxation, 2 runs (8 atoms, 4 steps): 9 s (192 k-points) and 10 s (7×7×7 k-mesh) on 16 vCPUs (AMD EPYC).", "Our DFT code, r²SCAN+rVV10 single point with band energies (8 atoms, 192 k-points, bands at 94 k-points): 10 s on 16 vCPUs (AMD EPYC).", "Our DFT code, r²SCAN+rVV10 single point with density of states (8 atoms, 5×5×5 k-mesh, 10×10×10 k-mesh for the density of states): 10 s on 16 vCPUs (AMD EPYC).", "Our DFT code, r²SCAN+rVV10+SOC single point with density of states (8 atoms, 5×5×5 k-mesh, 10×10×10 k-mesh for the density of states): 23 s on 16 vCPUs (AMD EPYC).", "Together these used 21 vCPU-minutes."]}}